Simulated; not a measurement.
{"formula": "MgHgS2", "space_group": "Cm", "property": "spontaneous polarisation and its reversal", "method": {"name": "r²SCAN, by the Berry phase along a path from a relaxed non-polar structure, at 0 K", "program": "The DFT code, with our own scripts for that structure, the path, the branch and the barrier", "known_error": "In our tests on 22 ferroelectric phases, the polarisation at 0 K was typically 28% from the one measured at finite temperature and usually too high, by half or more in all five with barriers under 5 meV per atom. At worst it was 6.6 times the measured one in SrBi₂Ta₂O₉ and 3.5 times in Sn₂P₂S₆, or 1.9 and 2.3 times other published values, which we took up only after seeing those misses. No measurement tests the barrier or the field."}, "notes": ["The polarisation is the change from the reference, a non-polar structure halfway to the reversed crystal, on the one branch that the Berry phase follows over 7 points of a path from there to the crystal, which are interpolated and not relaxed. It is the charge that this route carries, and one that moves other atoms, or turns whole molecules, can give another size or the opposite sign.", "The components add as vectors along the cell's oblique axes, and so aren't projections.", "The reference was relaxed with its symmetry held, and is given with its own axes, origin and order of sites.", "The shifts of the crystal's sites run from the reference to the crystal, and are measured from the mean of the S atoms.", "The ideal field comes from the path's steepest slope of the energy against the polarisation, with the whole crystal turning over at once. Real crystals switch at far lower fields, by moving the walls between domains, if they don't break down first.", "Of three far references that were found, DFT was given only the two that a learned potential, PET-OMat, chose after relaxing each itself. No value here is the potential's.", "References were sought only in the crystal's primitive cell. An antipolar order that needs a larger cell wasn't tried, and could lie far lower, even below the crystal.", "The tests that give the known error had no compound of Hg.", "Beside a near reference, a far one is taken for the top of the polar well only where a firm path with a low barrier leads to it.", "The values leave out spin–orbit coupling.", "The remaining notes are on the crystal's structure and ground state.", "The gap in r²SCAN is typically 20 to 30% too narrow, by our tests."], "caution": "Some of these results are doubtful; see the notes after them.", "structure": {"cell": {"a": 15.081, "b": 4.116, "c": 7.058, "beta": 117.5}, "sites": [["Mg", "2a", 0, 0, 0], ["Mg", "2a", 0.255, 0, 0.5928], ["Hg", "2a", 0.5037, 0, 0.4975], ["Hg", "2a", 0.748, 0, 0.0805], ["S", "2a", 0.0712, 0, 0.3911], ["S", "2a", 0.313, 0, 0.3206], ["S", "2a", 0.5568, 0, 0.9], ["S", "2a", 0.8156, 0, 0.8062]], "relaxed_in": "r²SCAN", "starting_structure": "a calculated one from the Alexandria database"}, "values": {"spontaneous_polarisation_μC_per_cm2": 54.7, "switching_barrier_upper_bound_meV_per_atom": 73.6, "polar_well_depth_upper_bound_meV_per_atom": 50.8, "ideal_switching_field_upper_bound_MV_per_cm": 27.6, "its_components_along_the_axes_μC_per_cm2": {"a": -61.7, "c": -28.7}, "quanta_between_branches_μC_per_cm2": {"a": 124, "c": 58.2}, "shifts_along_the_polarisation_Å": {"Mg1": 0.81, "Mg2": 0.84, "Hg1": 0.89, "Hg2": 0.8, "S1": 0.37, "S2": -0.45, "S3": -0.32, "S4": 0.4}, "reference_band_gap_eV": 1.48, "reference_energy_above_the_crystal_meV_per_atom": 50.8, "reference_structure": {"space_group": "C2/m", "cell": {"a": 13.699, "b": 4.236, "c": 7.43, "beta": 118.11}, "sites": [["Mg", "4i", 0.1284, 0, 0.4559], ["Hg", "4i", 0.3814, 0, 0.0443], ["S", "4i", 0.0901, 0, 0.7575], ["S", "4i", 0.344, 0, 0.6869]]}}, "ground_state": {"method": "r²SCAN", "program": "dft", "energy_above_hull_meV_per_atom": 36, "magnetic_order": "none"}, "notes_on_the_results": {"notes": ["The path has a hump, 53% of the way from the crystal to the reference. It may be far smaller or absent on a better path, and another route could be easier. Without the hump, the barrier would be the reference's own height.", "The path has a gap at every point that was calculated.", "The search went on to far references, which take a large shear, or a shift of over 1.2 Å for some atom or 0.56 Å as a root mean square. Their paths' values are printed only for comparison, since a real crystal may well not switch by so long a route.", "A far one, in space group C2/m, lies 21.8 meV per atom above the crystal. Its unrelaxed path's barrier is 212 meV per atom, and it carries 54.7 μC/cm²."]}, "run_times": {"this_property": ["r²SCAN relaxation, 3 runs (8 atoms, 48 k-points): from 13 s (2 steps) to 32 s (11 steps) on 4 vCPUs (Intel Xeon), summing to 71 s.", "r²SCAN relaxation, 4 runs (8 atoms): from 6 s (54 k-points, 5 steps) to 13 s (54 k-points, 12 steps) on 16 vCPUs, summing to 41 s.", "r²SCAN single point, 2 runs: 16 s (8 atoms, 200 k-points) and 22 s (4 atoms, 480 k-points) on 4 vCPUs (Intel Xeon).", "r²SCAN single point (8 atoms, 240 k-points): 6 s on 16 vCPUs (AMD EPYC).", "r²SCAN single point with band energies, 7 runs: from 9 s (4 atoms, 108 k-points, bands at 15 k-points) to 24 s (8 atoms, 48 k-points, bands at 106 k-points) on 4 vCPUs (Intel Xeon), summing to 96 s.", "r²SCAN single point with Berry-phase polarisation, 7 runs (8 atoms, 320 k-points): 32 to 53 s each on 4 vCPUs (Intel Xeon), summing to 5.5 min.", "r²SCAN single point with Berry-phase polarisation, 11 runs (8 atoms, 405 k-points): 10 to 34 s each on 16 vCPUs, summing to 4.0 min.", "The learned potential PET-OMat, screening of polarisation-switching paths (8 atoms, 3 paths): 20 s on 4 vCPUs (AMD EPYC).", "Together these used 1.9 vCPU-hours."]}}